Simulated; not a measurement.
{"formula": "MgAg2Zn2", "space_group": "P4/mbm", "property": "orbital make-up of the electronic states", "method": {"name": "r²SCAN, with Löwdin's projections of the states", "program": "our DFT code", "known_error": "In our tests on 61 crystals, our DFT code and VASP agreed within 0.05 eV on a centre and 1 point on a share nine times in ten, but another choice of orbitals often changes a share by 10 to 60% of itself, and typically moves a centre by 0.1 eV, or by 0.3 for an early metal's d and 0.7 for a metal's p."}, "notes": ["Our DFT code projects the states on free atoms' orbitals, made orthogonal by Löwdin's method, and our own script averages over energy, so counts and shares are approximate.", "A shell's centre is the mean energy of the middle 80% of its filled states, over all its element's atoms, and its marks are the means around their 10% and 90% points. Its count includes its share of the bonds, so a formally empty shell has one too.", "In our tests against measurement (in arXiv:1505.05245 and arXiv:2007.11150), r²SCAN put the d states of Zn and Cd 1.6 to 3.2 eV too high.", "Energies are from the Fermi level, and states are counted down to −12 eV, or −17 for Zn 3d. A shell may have gaps between its marks, so its centre is a mean and needn't be a level. Weight in a distant band can pull a mark far out, and the centre too.", "Densities of states are of both spins, and are converged to about 5%, except beside narrow peaks and in dips. Those at the Fermi level are averaged over about 0.1 eV, so beside a steep edge they take in its tail."], "caution": "Some of these results are doubtful; see the notes after them.", "structure": {"cell": {"a": 7.385, "c": 3.097}, "sites": [["Mg", "2a", 0, 0, 0], ["Ag", "4g", 0.1394, 0.6394, 0], ["Zn", "4h", 0.3409, 0.8409, 0.5]], "relaxed_in": "r²SCAN", "starting_structure": "a calculated one from the Alexandria database"}, "values": {"filled_shells": {"Ag 4d": {"electrons_per_atom": 9.9, "centre_eV": -5.61, "lower_mark_eV": -7.0, "upper_mark_eV": -4.7}, "Zn 3d": {"electrons_per_atom": 10.0, "centre_eV": -7.85, "lower_mark_eV": -8.1, "upper_mark_eV": -7.1}}, "states_at_the_fermi_level_per_eV_per_atom": 0.19, "mean_states_per_eV_per_atom_in_ranges_from_the_fermi_level": {"−1.5 to 0 eV": 0.27, "−0.3 to 0 eV": 0.19, "0 to 0.3 eV": 0.19, "0 to 1.5 eV": 0.25}, "shares_at_the_fermi_level_percent": {"Ag 4d": 5, "Zn 3d": 1, "the rest": 95}, "states_at_the_fermi_level_per_eV_per_atom_of_its_element": {"Ag 4d": 0.022, "Zn 3d": 0.003}}, "ground_state": {"method": "r²SCAN", "program": "our DFT code", "energy_above_hull_meV_per_atom": 82, "magnetic_order": "none"}, "notes_on_the_results": {"notes": ["Within 1.5 eV of the Fermi level the density of states, per eV and atom and averaged over about 0.1 eV, is highest (0.36) at +1.25 eV. Within 1.5 eV of the Fermi level it is lowest (0.19) at +0.05 eV.", "The rest of the states lies in shells that aren't named, such as most elements' outer s, or in no orbital, as between the atoms. At the Fermi level it is so large that the named shells are a poor description. Most metals' empty p shells aren't projected on, so their neighbours' counts and shares take in part of that weight."]}, "run_times": {"this_property": ["Our DFT code, r²SCAN single point with density of states (10 atoms, 275 k-points, 1,701-point k-mesh for the density of states): 21 s on 16 vCPUs (Intel Xeon)."]}}